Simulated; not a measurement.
{"property": "core-level binding energies and their shifts (XPS)", "surface": "bare Mo(110)", "species": "SiCl2 (silicon dichloride), adsorbed whole. Its Si is bonded to 3 Mo of the surface; 2 of its Cl are each bonded to 1 Mo of the surface.", "structure_from": "r²SCAN+rVV10 in our DFT code relaxed it, after a search with a learned potential. It's the lowest structure found in which the adsorbate stays whole, but the search also met a lower product of a reaction. In that functional it lies at -3.47 eV from the clean slab and the free adsorbate.", "series": ["Core levels after adsorption of SiCl2 on the close-packed faces of bare metals, changing the metal", "Core levels after adsorption of SiCl2 on the metals, nitrides and oxides that meet in selective deposition, changing the surface"], "slab": "The slab was cut from the bulk crystal, with 4 atomic layers. The lowest 2 are held at the bulk's places. Here its cell has 64 Mo, Si and 2 Cl in all, on 1.12 nm², which makes 0.89 of the added species per nm².", "definition": "A binding energy is the energy that takes one electron out of that atom's core shell, with the other electrons relaxed and the nuclei held, as in the main line of an X-ray photoelectron spectrum (XPS). It counts from the Fermi level. For a shift from a gas, the clean face's work function is added. A shift is this line less the other, so that a positive one is a higher binding energy. Its initial-state part is the change in the depth of the shell's Kohn–Sham level without a hole, and its final-state part is the rest, which is negative where the hole is better screened. Satellites, multiplets and vibrations are left out.", "method": "Plane-wave PAW DFT in VASP 6.6.1, in r²SCAN, RPBE and PBEsol, all on that one structure, with a cutoff of 450 eV, real-space projectors, Gaussian smearing of 0.15 eV, a Γ-centred 3×3 mesh, and the Coulomb kernel cut off across the vacuum. The PAW files are Mo_sv, Si_GW and Cl_GW. Each energy is the difference of two self-consistent total energies, with and without the hole (ΔSCF). The hole is spherical and has no spin, and the rest of the core is frozen. The runs have no spin. The electron goes to the Fermi level. Our own classical correction, for a charge and its mirror image with the calculated dipole, takes out the repulsion of the hole's periodic images. Charges are Bader's, from critic2, and count the hole's own. They're only a rough guide to a shift, since a hole makes its atom's basin swell, and the border between two atoms of one element moves easily. So a species' gain of Bader electrons overstates what the hole draws from the slab, most of all where its atom is bonded to the surface. A bond here is a distance within about 0.4 Å of the sum of two covalent radii.", "scale": "The calculation gives only differences, so each functional is made to match one measured line of each element, which no shift depends on: Si 2p3/2 at 107.1 eV in SiH4 gas (our estimate from the 107.3 eV that Ozaki et al., 2016 give for Si 2p, which we take for the doublet's centre); Cl 2p3/2 at 207.39 eV in HCl gas (as given by Beach, 1985); Mo 3d5/2 at 227.9 eV from the Fermi level in molybdenum (as given by the X-Ray Data Booklet).", "known_errors": "Our lab check was on faces of metals, clean and with atoms or small molecules. r²SCAN missed 19 measured shifts of the substrate's own top atoms by 0.07 eV on average, or 20% of their mean size (RPBE by 0.06 eV and PBEsol by 0.06 eV), and by 0.1 at most, and had the right sign in 15 of the 15 of 0.2 eV or more. It missed 34 binding energies by 0.20 eV on average, or 0.05% (RPBE by 0.26 eV and PBEsol by 0.27 eV), and by 0.7 at most. In a change of those from one species or surface to another it missed by 0.29 eV, or 23% of the changes' mean size. That met our own marks. It had no case like this one, with such a species on this sort of substrate, so these values' errors may be larger. On the molecules by which we chose the PAW files, r²SCAN's shifts differed on average from those of all-electron PySCF, whose whole core relaxes, by 0.18 eV for Si (7%; 6 molecules; 0.11 eV in the final-state part alone), 0.09 eV for Cl (3%; 7 molecules; 0.03 eV in the final-state part alone) and 0.17 eV for Mo (3%; 4 molecules; 0.04 eV in the final-state part alone). In tests on Al, Cu or Ru, a line moved by 0.02 eV on average and 0.07 at most with the holes twice as far apart, at the same coverage (6 holes, in PBEsol); by 0.01 eV on average and 0.02 at most with a finer k-mesh (6 holes, in PBEsol); by 0.04 eV on average and 0.14 at most with a cutoff of 600 eV and exact projectors (6 holes, in r²SCAN). At the top of a tall species the holes' distance moved one by 0.11 eV. No thicker slab of a metal was tested. No shift of a surface species from a free molecule was checked against measurements, and such a one also has the error of the face's vacuum level. The lines are for this coverage, and include the field of the species in the other cells. In three PBEsol tests outside metals, a quarter of the coverage moved a line by 0.14 to 0.37 eV, or 14 to 27% of the species' change to the vacuum level. A line also depends on its structure: bonds 0.02 Å shorter moved one molecule's Hf 4f by 0.22 eV.", "substrate": {"about": "Its own lines are of a hole in a supercell of 64 atoms of the bulk crystal, at the slab's calculated lattice. The scales' crystals have lattices of their own, so even a pure metal's line can differ a little from the one that sets its scale.", "binding_energy_eV": {"Mo 3d5/2": {"r²SCAN": 227.9, "RPBE": 227.9, "PBEsol": 227.9}}, "clean_face's_work_function_eV": {"r²SCAN": 4.63, "RPBE": 4.45, "PBEsol": 4.74}, "work_function_with_the_species_in_r²SCAN_eV": 4.56}, "lines": [{"line": "Si 2p3/2", "atom": "Si1", "which_is": "Si in SiCl2, bonded to 2 Cl, and to 3 Mo of the surface", "atoms_like_it_with_itself": 1, "bond_lengths_ang": {"Cl": [2.18, 2.23], "surface Mo": [2.4, 2.64, 2.72]}, "height_over_the_clean_face's_outermost_heavy_atom_ang": 2.0, "binding_energy_eV": {"r²SCAN": 100.04, "RPBE": 100.06, "PBEsol": 100.18}, "shifts": [{"from": "free SiCl2's Si bonded to 2 Cl", "eV": {"r²SCAN": -4.55, "RPBE": -4.57, "PBEsol": -4.31}, "initial-state_part_in_r²SCAN_eV": -0.59, "final-state_part_in_r²SCAN_eV": -3.96}], "in_r²SCAN": {"bader_charge_without_and_with_the_hole_e": [0.72, 0.12], "species'_gain_of_bader_electrons_with_the_hole": 1.21, "correction_for_the_hole's_images_already_included_eV": 0.0}}, {"line": "Cl 2p3/2", "atom": "Cl2", "which_is": "Cl in SiCl2, bonded to Si, and to Mo of the surface", "atoms_like_it_with_itself": 2, "bond_lengths_ang": {"Si": [2.23], "surface Mo": [2.63]}, "height_over_the_clean_face's_outermost_heavy_atom_ang": 2.7, "binding_energy_eV": {"r²SCAN": 198.92, "RPBE": 198.92, "PBEsol": 198.94}, "shifts": [{"from": "free SiCl2's Cl bonded to Si", "eV": {"r²SCAN": -2.58, "RPBE": -2.69, "PBEsol": -2.46}, "initial-state_part_in_r²SCAN_eV": 0.41, "final-state_part_in_r²SCAN_eV": -2.99}], "in_r²SCAN": {"bader_charge_without_and_with_the_hole_e": [-0.72, -0.12], "species'_gain_of_bader_electrons_with_the_hole": 0.66, "range_of_the_like_atoms'_initial-state_shifts_from_this_one_eV": [0.0, 0.29], "correction_for_the_hole's_images_already_included_eV": -0.01}}, {"line": "Mo 3d5/2", "atom": "Mo3", "which_is": "surface Mo bonded to 10 Mo, and to Cl and Si of the species", "atoms_like_it_with_itself": 2, "bond_lengths_ang": {"Mo": "2.68 to 3.18", "species Cl": [2.63], "species Si": [2.64]}, "height_over_the_clean_face's_outermost_heavy_atom_ang": 0.1, "binding_energy_eV": {"r²SCAN": 227.73, "RPBE": 227.73, "PBEsol": 227.73}, "shifts": [{"from": "the substrate's own line", "eV": {"r²SCAN": -0.16, "RPBE": -0.17, "PBEsol": -0.16}, "initial-state_part_in_r²SCAN_eV": -0.04, "final-state_part_in_r²SCAN_eV": -0.12}], "in_r²SCAN": {"bader_charge_without_and_with_the_hole_e": [0.2, -0.26], "range_of_the_like_atoms'_initial-state_shifts_from_this_one_eV": [0.0, 0.07], "correction_for_the_hole's_images_already_included_eV": 0.0}}, {"line": "Mo 3d5/2", "atom": "Mo4", "which_is": "surface Mo bonded to 10 Mo, and to Si of the species", "atoms_like_it_with_itself": 1, "bond_lengths_ang": {"Mo": "2.68 to 3.23", "species Si": [2.4]}, "height_over_the_clean_face's_outermost_heavy_atom_ang": 0.0, "binding_energy_eV": {"r²SCAN": 227.62, "RPBE": 227.61, "PBEsol": 227.61}, "shifts": [{"from": "the substrate's own line", "eV": {"r²SCAN": -0.28, "RPBE": -0.28, "PBEsol": -0.29}, "initial-state_part_in_r²SCAN_eV": -0.21, "final-state_part_in_r²SCAN_eV": -0.07}], "in_r²SCAN": {"bader_charge_without_and_with_the_hole_e": [0.0, -0.48], "correction_for_the_hole's_images_already_included_eV": 0.0}}], "agreement_of_the_functionals": {"shifts_whose_sign_they_agree_on": 4, "shifts_whose_sign_they_disagree_on": 0, "their_mean_span": "0.12 eV, or 7% of the shifts' mean size"}, "clean_face's_top_atoms'_binding_energies_in_r²SCAN_eV": ["Mo bonded to 10 Mo, 0.0 Å deep: 227.71", "Mo bonded to 14 Mo, 2.1 Å deep: 228.03"], "structure": {"about": "In Å, with z along the outward normal. The atoms with lines are numbered, and the rest of the species and the slab's nearest atoms follow.", "cell_ang": [[10.891, 0.0, 0.0], [-3.63, 10.268, 0.0], [0.0, 0.0, 20.0]], "atoms": ["Si1 0.00 0.00 0.00", "Cl2 -1.56 1.44 0.71", "Mo3 -1.30 1.29 -1.90", "Mo4 -0.35 -1.37 -1.94", "Cl 1.71 1.15 0.73", "Mo 1.49 1.28 -1.88", "Mo -1.27 -2.62 -4.12", "Mo -0.35 2.53 -4.09", "Mo 0.56 -3.91 -1.95", "Mo 0.54 -0.02 -4.10", "Mo -2.19 3.84 -1.96", "Mo -2.17 -0.04 -4.09", "Mo -4.01 1.25 -1.97", "Mo 2.38 -1.34 -1.96", "Mo -3.10 -1.33 -1.97", "Mo 1.46 -2.60 -4.09", "Mo -3.08 2.53 -4.10", "Mo -2.17 -3.89 -1.97", "Mo 0.55 3.85 -1.97"]}, "run_times": ["the ground state of a slab in VASP, in PBEsol and then RPBE and then r²SCAN (67 atoms): 2,497 s on 16 vCPUs (Intel Xeon).", "a core hole of a slab in VASP, in PBEsol and then RPBE and then r²SCAN, 4 runs (67 atoms): 2,829 to 5,089 s each on 16 vCPUs (AMD EPYC, Intel Xeon)."]}